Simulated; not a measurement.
{"formula": "Ti2FeNiSb2", "space_group": "I-42d", "property": "Mössbauer parameters", "of": {"nucleus": "57Fe"}, "method": {"name": "r²SCAN", "program": "dft", "known_error": "In our tests its isomer shifts missed 37 measured ones by 0.07 mm/s on average, and its splittings were typically a quarter off, but far more in FeSi, FeP and FeSe and where d orbitals are nearly degenerate."}, "notes": ["The parameters are for atoms at rest. Velocities are for the γ ray of 14.41 keV. The splitting has the sign of eQVzz, for the excited level's tabulated quadrupole moment Q of +160 mb (Stone, IAEA, INDC(NDS)-0833, 2021).", "The isomer shift is against α-iron, at room temperature, from the density at the nucleus by a straight line that is fitted to the measured shifts of 37 sites.", "Spin–orbit coupling is left out, which can move the gradients at and beside Sb. In our tests it moved some heavy elements' by next to nothing, and Bi's in Bi₂Se₃ by over half."], "caution": "The crystal's structure or ground state is in some doubt; see the notes after the results.", "values": {"sites": {"Fe": {"isomer_shift_mm_per_s": 0.05, "quadrupole_splitting_mm_per_s": 0.09, "Vzz_1e21_V_per_m2": 0.52, "asymmetry": 0, "Vzz_axis": "along c"}}}, "structure": {"cell": {"a": 5.883, "c": 11.745}, "sites": [["Ti", "8d", 0.2393, 0.25, 0.125], ["Fe", "4a", 0, 0, 0], ["Ni", "4b", 0, 0, 0.5], ["Sb", "8d", 0.7497, 0.25, 0.125]], "relaxed_in": "r²SCAN", "starting_structure": "a calculated one from the Open Quantum Materials Database"}, "ground_state": {"method": "r²SCAN", "program": "dft", "energy_above_hull_meV_per_atom": 0, "magnetic_order": "none"}, "notes_on_the_results": {"notes": ["By Löwdin's projections, Fe's d orbitals hold 7.17 electrons, and dxy + dx²−y² − (dxz + dyz)/2 − dz² is +0.02, with z along the axis of Vzz. These counts move charge from anions to cations, so they compare only between sites with like neighbours, and to about 0.03 electron. A positive imbalance makes Vzz more positive, but uneven p orbitals, which aren't counted, often outweigh it.", "The remaining notes are on the crystal's structure and ground state.", "Without spin–orbit coupling, a narrow gap in r²SCAN of a compound of Sb, Te, Hg or Tl can be too wide as well as too narrow."]}, "run_times": {"this_property": ["r²SCAN single point with electric field gradients (12 atoms, 200 k-points): 30 s on 4 vCPUs (AMD EPYC).", "r²SCAN single point (12 atoms, 200 k-points): 35 s on 4 vCPUs (AMD EPYC).", "Together these used 4.3 vCPU-minutes."]}}